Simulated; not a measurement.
{"formula": "CdSb", "space_group": "Pbca", "property": "relaxed structure and ground state", "method": {"name": "RPBE", "program": "dft", "in_general": "The crystal is relaxed with density functional theory in a plane-wave PAW code, using RPBE, a GGA functional, with spin. DFT starts from a learned potential's guess (PET-MAD or PET-OMat) where that lies near the starting structure, and from the starting structure too where the guess goes far. A few collinear magnetic orders are tried wherever a moment survives, and the relaxation keeps the starting symmetry unless such an order lowers it. All this is at 0 K, for perfectly ordered crystals, without zero-point energy, spin–orbit coupling, a Hubbard U or long-range dispersion forces."}, "structure": {"cell": {"a": 6.702, "b": 8.528, "c": 8.851}, "sites": [["Cd", "8c", 0.0482, 0.123, 0.134], ["Sb", "8c", 0.1378, 0.5722, 0.8974]], "relaxed_in": "RPBE", "starting_structure": "a measured one from the Crystallography Open Database", "before_relaxation": {"space_group": "Pbca", "cell": {"a": 6.471, "b": 8.253, "c": 8.526}, "sites": [["Cd", "8c", 0.044, 0.119, 0.128], ["Sb", "8c", 0.136, 0.572, 0.892]]}}, "values": {"volume_Å3_per_atom": 31.62, "density_g_per_cm3": 6.15, "formation_energy_eV_per_atom": -0.072, "band_gap_eV": 0.0, "magnetic_order": "none"}, "measured": ["Measured at an unlisted temperature: a = 6.471 Å, b = 8.253 Å and c = 8.526 Å (Wyckoff, Crystal Structures, volume 1, 1963; COD 9008881). The relaxed volume is 11.1% larger. In the measured cell, the relaxed fractional coordinates put every atom within 0.07 Å of its measured place. One Cd atom's nearest Cd in the measured crystal lies at 2.99 Å, and in the relaxed one those two lie 3.23 Å apart. Either the calculation or the measurement may be at fault, since published coordinates are often much less sure than the cell."], "notes_on_the_results": {"notes": ["Relaxed CdSb: space group Pbca, 16 atoms in the primitive cell, 31.62 Å³ per atom, 6.15 g/cm³", "Neighbours: Cd has 4 Sb at 2.90 to 3.23 Å and 1 Cd at 3.23 Å. Sb has 1 Sb at 2.87 Å and 4 Cd at 2.90 to 3.23 Å.", "Formation energy: −0.072 eV per atom, from hcp Cd (space group P6_3/mmc) and rhombohedral Sb (space group R-3m).", "Magnetism: no moments survive from a start with parallel spins.", "Band gap (RPBE): none, or under 0.05 eV, as the valence and conduction bands touch or nearly do. They are at most 0.04 eV apart, and the search goes no further. The density of states at the Fermi level, averaged over about 0.1 eV, is under 0.02 per eV per atom."]}, "run_times": {"this_calculation": ["RPBE single point, 5 runs (16 atoms): from 8 s (24 k-points, light settings) to 1.7 min (24 k-points, spin-polarised) on 4 vCPUs (Intel Xeon), summing to 3.6 min.", "RPBE relaxation (16 atoms, 54 k-points, 7 steps): 65 s on 16 vCPUs (Intel Xeon).", "RPBE single point with band energies (16 atoms, 54 k-points, bands at 85 k-points): 30 s on 16 vCPUs (Intel Xeon).", "RPBE single point with band energies, 2 runs (16 atoms, 54 k-points): 36 s (bands at 15 k-points) and 56 s (bands at 35 k-points) on 4 vCPUs (Intel Xeon).", "Together these used 46 vCPU-minutes."]}}